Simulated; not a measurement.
{"formula": "C20H14N2O2", "space_group": "P2_1/c", "property": "Bader charges", "method": {"name": "r²SCAN+rVV10, with Bader's analysis of the density", "program": "our DFT code", "known_error": "In our tests on over 100 crystals, our DFT code's and VASP's mean charges of an element differed by 0.01 e in the median, and by about 0.3 e at most, in perchlorates, where our DFT code's match a calculation with all the electrons."}, "notes": ["Sites are numbered by element in the order of the structure's list, and are given only where an element's atoms differ by 0.05 e or more.", "A Bader charge is not an oxidation state: in a salt it's usually smaller, and in an alloy it also counts how the atoms share the space.", "Our own script averages the atoms' charges, and gives any maximum of the density on a bond between two like atoms of a non-metal or metalloid to those atoms."], "caution": "The crystal's structure or ground state is in some doubt; see the notes after the results.", "structure": {"cell": {"a": 10.744, "b": 4.233, "c": 16.043, "beta": 95.71}, "sites": [["C", "4e", 0.0516, 0.0586, 0.0217], ["C", "4e", 0.144, 0.2541, 0.4841], ["C", "4e", 0.1891, 0.5545, 0.782], ["C", "4e", 0.2112, 0.4939, 0.8695], ["C", "4e", 0.2506, 0.1427, 0.5351], ["C", "4e", 0.2703, 0.7591, 0.2428], ["C", "4e", 0.3191, 0.6244, 0.9156], ["C", "4e", 0.3362, 0.5463, 0.0016], ["C", "4e", 0.3758, 0.6277, 0.2894], ["C", "4e", 0.4009, 0.6845, 0.3739], ["H", "4e", 0.067, 0.0179, 0.0887], ["H", "4e", 0.0476, 0.2112, 0.278], ["H", "4e", 0.262, 0.2105, 0.6007], ["H", "4e", 0.2515, 0.7147, 0.1762], ["H", "4e", 0.4175, 0.6348, 0.0401], ["H", "4e", 0.4381, 0.0213, 0.7574], ["H", "4e", 0.4829, 0.5839, 0.409], ["O", "4e", 0.0877, 0.075, 0.239], ["N", "4e", 0.1266, 0.1877, 0.4029]], "relaxed_in": "r²SCAN+rVV10", "starting_structure": "a measured one from the Crystallography Open Database"}, "values": {"mean_charges_e": {"C": 0.15, "H": 0.14, "O": -1.2, "N": -1.3}, "charges_of_unlike_sites_e": {"C1": -0.03, "C2": 0.62, "C3": 0.54, "C4": 0.57, "C5": -0.05, "C6": -0.01, "C7": -0.01, "C8": -0.05, "C9": -0.04, "C10": -0.03, "H1": 0.1, "H2": 0.63, "H3": 0.06, "H4": 0.06, "H5": 0.05, "H6": 0.06, "H7": 0.03}, "mean_basin_volumes_Å3": {"C": 10.4, "H": 6.2, "O": 16.4, "N": 15.6}}, "ground_state": {"method": "r²SCAN+rVV10", "program": "our DFT code", "energy_above_hull_meV_per_atom": 203, "magnetic_order": "none"}, "notes_on_the_results": {"notes": ["The remaining notes are on the crystal's structure and ground state.", "Its volume ends 6% smaller and its cell's b ends 9% shorter than in the measured structure from which it began. The calculation leaves out thermal and zero-point expansion.", "In our tests on crystals of molecules, so narrow a gap in r²SCAN+rVV10 was typically 25 to 40% narrower than HSE06's, which may itself be too narrow."]}, "run_times": {"this_property": ["Our DFT code, r²SCAN+rVV10 single point with Bader charges (76 atoms, 60 k-points): 56 s on 16 vCPUs (Intel Xeon)."]}}